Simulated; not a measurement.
{"formula": "Sr4MgFe2O6S2", "space_group": "P-4m2", "property": "lattice thermal conductivity", "of": {"temperature_K": 300}, "method": {"name": "the phonons' Boltzmann equation with three-phonon, four-phonon and isotope scattering but none by spins, and wave-like tunnelling between branches, on forces from r²SCAN", "program": "The DFT code, phono3py 4.13 and FourPhonon 1.3, with our own scripts for the force constants", "known_error": "In our test of r²SCAN near 300 K on 44 crystals that are bonded in three dimensions, it lay typically 13% above single crystals' measured values and 50% above polycrystals', and one in ten was off by a factor of 2. None of those was a metal or a magnet, or held hydrogen."}, "notes": ["The crystal is taken as perfectly ordered, and any mixing of its elements on one kind of site, as in a solid solution, would usually lower the conductivity, and greatly if their masses differ widely.", "The conductivity is a mean over directions, for the perfect lattice as it is at 0 K, whether or not that survives to this temperature.", "The force constants were fitted to the forces in 48 randomly displaced supercells, with Born charges found by perturbation theory with PBEsol+U, on the crystal as relaxed in that, with a U of 3.5 eV on Fe.", "The strongest bonds set the cubic forces' share, which says little of a loosely held atom.", "The carriers' medians are weighted by the heat that each mode carries, and that of the free path needn't be the product of the other two. These medians follow whichever modes still carry the heat, so more scattering can raise them.", "The carriers' speed along a direction is only its part that way, and the figures that name no direction are of the mean.", "Branches are counted from the lowest at each wavevector.", "The phonons' mesh has 507 wavevectors, and a listed mode's share of the heat is that of all its equivalent wavevectors together. The modes nearest Γ also stand for the longer waves that the mesh misses, so their shares, and those of the lowest frequencies, depend on the mesh.", "Tunnelling between branches is in the conductivity, and is left out of the shares of the heat and of the medians.", "An element's sites are numbered in the order in which the structure lists them.", "The heat capacity and the diffusivity too are the vibrations' alone.", "Wavevectors q are in the reciprocal axes of the conventional cell.", "The remaining notes are on the crystal's structure and ground state.", "r²SCAN can choose the wrong magnetic order, or give one to a crystal that really has none."], "caution": "The crystal's structure or ground state is in some doubt; see the notes after the results.", "values": {"conductivity_W_per_m_K": 4.6, "conductivity_by_axis_W_per_m_K": {"a": 5.7, "b": 5.7, "c": 2.3}, "isotopically_pure_conductivity_W_per_m_K": 4.6, "conductivity_in_100_nm_grains_W_per_m_K": 3.4, "conductivity_by_axis_within_one_100_nm_grain_W_per_m_K": {"a": 4.4, "b": 4.4, "c": 1.4}, "frequency_below_which_heat_is_carried_in_100_nm_grains_cm-1": {"50%": 88, "90%": 326}, "percent_of_heat_by_the_lowest_three_branches_in_100_nm_grains": 44, "lattice_thermal_diffusivity_mm2_per_s": 2.1, "isochoric_heat_capacity_MJ_per_m3_K": 2.2, "heat_carriers": {"median_free_path_nm": 24, "median_speed_km_per_s": 2.7, "median_lifetime_ps": 8.4, "percent_of_heat_capacity_that_carries_half_the_heat": 1.3}, "heat_carriers_along_the_best_direction": {"median_speed_km_per_s": 2.2, "median_lifetime_ps": 6.8, "percent_of_heat_capacity_that_carries_half_the_heat": 1.1}, "heat_carriers_along_the_worst_direction": {"median_speed_km_per_s": 2.1, "median_lifetime_ps": 21, "percent_of_heat_capacity_that_carries_half_the_heat": 0.1}, "frequency_below_which_heat_is_carried_cm-1": {"50%": 69, "90%": 284}, "percent_of_heat_by_frequency_cm-1": {"0 to 50": 34, "50 to 100": 34, "100 to 150": 12, "150 to 200": 5, "200 to 250": 2, "250 to 300": 4, "300 to 350": 3, "350 to 400": 2, "over 400": 4}, "percent_of_heat_by_branch": {"1": 21, "2": 18, "3": 16, "4": 5, "5": 9, "6": 2, "7 to 45": 29}, "modes_that_carry_the_most_heat": [{"branch": 3, "at": "q = (1/13, 0, 0)", "equivalent_wavevectors": 4, "frequency_cm-1": 39, "speed_km_per_s": 5.7, "lifetime_ps": 32, "percent_of_heat": 6.1}, {"branch": 1, "at": "q = (1/13, 0, 1/3)", "equivalent_wavevectors": 8, "frequency_cm-1": 30, "speed_km_per_s": 2.8, "lifetime_ps": 42, "percent_of_heat": 3.5}, {"branch": 3, "at": "q = (0, 0, 1/3)", "equivalent_wavevectors": 2, "frequency_cm-1": 36, "speed_km_per_s": 4.5, "lifetime_ps": 52, "percent_of_heat": 3.4}, {"branch": 5, "at": "q = (1/13, 0, 1/3)", "equivalent_wavevectors": 8, "frequency_cm-1": 61, "speed_km_per_s": 3.8, "lifetime_ps": 17, "percent_of_heat": 2.7}, {"branch": 1, "at": "q = (1/13, 0, 0)", "equivalent_wavevectors": 4, "frequency_cm-1": 22, "speed_km_per_s": 3.4, "lifetime_ps": 39, "percent_of_heat": 2.6}, {"branch": 2, "at": "q = (1/13, 0, 0)", "equivalent_wavevectors": 4, "frequency_cm-1": 25, "speed_km_per_s": 3.7, "lifetime_ps": 31, "percent_of_heat": 2.5}, {"branch": 5, "at": "q = (1/13, 1/13, 1/3)", "equivalent_wavevectors": 8, "frequency_cm-1": 72, "speed_km_per_s": 4.8, "lifetime_ps": 11, "percent_of_heat": 2.2}, {"branch": 2, "at": "q = (1/13, 0, 1/3)", "equivalent_wavevectors": 8, "frequency_cm-1": 34, "speed_km_per_s": 3.5, "lifetime_ps": 17, "percent_of_heat": 2.1}], "heat_capacity_weighted_anharmonic_linewidth_percent_of_frequency": 2.3, "cubic_forces_at_classical_thermal_displacements_percent_of_harmonic": 16, "four_phonon_percent_of_heat_carrying_phonons_scattering": 7, "tunnelling_percent_of_conductivity": 8}, "structure": {"cell": {"a": 3.877, "c": 16.111}, "sites": [["Sr", "2g", 0, 0.5, 0.192], ["Sr", "2g", 0, 0.5, 0.4141], ["Mg", "1a", 0, 0, 0], ["Fe", "2g", 0, 0.5, 0.6849], ["O", "2e", 0, 0, 0.2932], ["O", "2f", 0.5, 0.5, 0.2942], ["O", "2g", 0, 0.5, 0.567], ["S", "2g", 0, 0.5, 0.9037]], "relaxed_in": "r²SCAN", "starting_structure": "a calculated one from the Materials Project"}, "ground_state": {"method": "r²SCAN", "program": "dft", "energy_above_hull_meV_per_atom": 84, "magnetic_order": "antiferromagnetic"}, "notes_on_the_results": {"notes": ["The forces are those of the antiferromagnetic state that was calculated, at 0 K. Its spins then have less symmetry than the crystal, so the fit averages the force constants over their domains, and misses the harmonic forces by 0.9%. Heat that the spins carry is left out, and so is their scattering of phonons. That scattering would lower the lattice's part, above all where the spins are disordered. In our test at 300 K, MnF₂, MnO and MnTe, and NiO and Fe₂O₃ with a U, came out at 0.7 to 1.4 times their measured conductivities, but Cr₂O₃ at 3.4 times.", "The conductivity would be 8% higher without four-phonon scattering, and 1% lower in the relaxation-time approximation.", "Our own correction for the longest sound waves, which phono3py's mesh samples poorly, gives 12% of the conductivity.", "The grains' walls are taken to scatter every phonon. The conductivity in grains includes 0.37 W/(m K) of tunnelling, which was calculated again with the walls' scattering added to the modes' widths. The values by axis within one grain include tunnelling.", "Tunnelling isn't calculated again for the mean values without four-phonon scattering and with one isotope of each element, but is held at 0.37 W/(m K).", "By the fitted force constants, the lowest optical mode at Γ is 59 cm⁻¹, moving the atoms mostly perpendicular to c, with 63% of its kinetic energy on Sr (40% on Sr1 and 22% on Sr2), 20% on Fe and 14% on O; and the lowest mode of the waves that double the cell, at Z, is 30 cm⁻¹, moving the atoms mostly perpendicular to c, with 61% of its kinetic energy on Sr (38% on Sr2 and 23% on Sr1), 21% on Fe and 17% on O. Under 40 cm⁻¹ the fit can be off by tens of cm⁻¹, and can hide a weak instability. A mode can be low because its atoms are heavy, so these shares needn't show which atom is held most loosely.", "A separate calculation of its harmonic spectrum, by frozen waves, found no imaginary mode at its own wavevectors.", "The remaining notes are on the crystal's structure and ground state.", "Learned potentials relaxed some other structures of this formula and put them higher, and DFT didn't calculate them, so one may still be lower.", "Without a U, the gap in r²SCAN of a compound with moments on an open d shell can be several times too narrow."]}, "run_times": {"this_property": ["Drawing of randomly displaced supercells: 2 s on 4 vCPUs (AMD EPYC).", "r²SCAN single point, 52 runs (spin-polarised): from 32 s (90 atoms, 3 k-points) to 4.4 min (150 atoms, 2×2×2 k-mesh) on 16 vCPUs, summing to 74 min.", "PBEsol+U single point (30 atoms, 18 k-points, spin-polarised): 70 s on 4 vCPUs (Intel Xeon).", "PBEsol+U single point (30 atoms, 100 k-points, spin-polarised): 28 s on 16 vCPUs (Intel Xeon).", "PBEsol+U relaxation (30 atoms, 18 k-points, spin-polarised, 6 steps): 30 s on 16 vCPUs (Intel Xeon).", "PBEsol+U single point with band energies, 2 runs (30 atoms, 100 k-points, spin-polarised): 57 s (bands at 39 k-points) and 58 s (bands at 12 k-points) on 16 vCPUs (Intel Xeon).", "PBEsol+U DFPT permittivity and Born charges with their ground state (30 atoms, 32 k-points, further k-points of its own for the field's response, spin-polarised): 67 s on 16 vCPUs (Intel Xeon).", "phono3py and FourPhonon, phonon Boltzmann transport with three-phonon scattering and randomly sampled four-phonon processes, after a fit of force constants to given forces (15 atoms, 507 three-phonon q-points): 3.5 min on 16 vCPUs (AMD EPYC).", "Together these used 22 vCPU-hours."]}}